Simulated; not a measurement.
{"formula": "Sr2GeS4", "space_group": "Ama2", "property": "effective masses", "method": {"name": "r²SCAN+rVV10 without spin–orbit coupling or phonons, as the bare bands' conductivity masses, averaged over each edge's carriers at 300 K", "program": "The DFT code and BoltzTraP2 26.3.1", "known_error": "In our tests against HSE06 with spin–orbit coupling, r²SCAN's mean masses were 8% off for the electrons of 12 semiconductors and 13% off for the holes of nine, which were mostly too light."}, "notes": ["A carrier's mass is the harmonic mean over directions.", "The distance to the next band is the least at one k-point, among the states within 0.1 eV of the edge.", "Coordinates of k are in the reciprocal axes of the conventional cell.", "The remaining notes are on the crystal's structure and ground state.", "The gap in r²SCAN+rVV10 is typically 20 to 30% too narrow, by our tests."], "structure": {"cell": {"a": 9.811, "b": 10.161, "c": 7.133}, "sites": [["Sr", "4a", 0, 0, 0], ["Sr", "4b", 0.25, 0.188, 0.4507], ["Ge", "4b", 0.25, 0.2759, 0.9655], ["S", "4b", 0.25, 0.0816, 0.8195], ["S", "4b", 0.25, 0.4284, 0.7412], ["S", "8c", 0.0642, 0.2823, 0.1432]], "relaxed_in": "r²SCAN+rVV10", "starting_structure": "a calculated one from the Open Quantum Materials Database"}, "values": {"electron_mass_mₑ": 0.6, "electron_masses_by_direction_mₑ": {"along c": 0.49, "along a": 0.61, "along b": 0.79}, "electron_density_of_states_mass_mₑ": 0.59, "effective_density_of_conduction_states_at_300_K_per_cm3": 1.1e+19, "conduction_bottom_at": "zone-boundary point k = (0, 1, 0)", "distance_to_the_next_conduction_band_eV": 0.54, "hole_mass_mₑ": 2.0, "hole_masses_by_direction_mₑ": {"along a": 1.4, "along b": 2.0, "along c": 2.9}, "hole_density_of_states_mass_mₑ": 2.2, "effective_density_of_valence_states_at_300_K_per_cm3": 8.2e+19, "valence_top_at": "zone-boundary point k = (0, 1, 0)", "distance_to_the_next_valence_band_eV": 0.0}, "ground_state": {"method": "r²SCAN+rVV10", "program": "dft", "energy_above_hull_meV_per_atom": 0, "magnetic_order": "none"}, "run_times": {"this_property": ["r²SCAN+rVV10 single point with band energies, 6 runs (14 atoms, 32 k-points): from 9 s (bands at 32 k-points) to 32 s (bands at 320 k-points) on 16 vCPUs (AMD EPYC), summing to 1.9 min.", "BoltzTraP2, band interpolation and Boltzmann transport (14 atoms, 7 bands, 456 irreducible k-points): 10 s on 4 vCPUs (AMD EPYC).", "Together these used 32 vCPU-minutes."]}}